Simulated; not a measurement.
{"formula": "RbAgCeBr5", "space_group": "C2/c", "property": "orbital make-up of the electronic states", "method": {"name": "r²SCAN+U (U = 1 eV on Ce), with Löwdin's projections of the states", "program": "dft", "known_error": "We haven't tested it with a U on an f shell, and without a U another choice of orbitals often changes a share by 10 to 60% of itself, and typically moves a centre by 0.1 eV, or by 0.3 for an early metal's d and 0.7 for a metal's p."}, "notes": ["The DFT code projects the states on free atoms' orbitals, made orthogonal by Löwdin's method, and our own script averages over energy, so counts and shares are approximate.", "A shell's centre is the mean energy of the middle 80% of its filled states, over all its element's atoms, and its marks are the means around their 10% and 90% points. Its count includes its share of the bonds, so a formally empty shell has one too.", "Energies are from the valence-band top, and states are counted down to −12 eV, or −17 for Rb 4p, Ce 5d and Br 4p. A shell may have gaps between its marks, so its centre is a mean and needn't be a level. Weight in a distant band can pull a mark far out, and the centre too.", "The U lowers the filled states of the shell that it acts on and raises the empty ones, so these figures depend on its size.", "The shares of the highest filled and the lowest empty state are means over any states that are degenerate with them. Those within 0.3 eV can differ, since a flatter band nearby can outweigh that state.", "The rest of the states lies in shells that aren't named, such as most elements' outer s, or in no orbital, as between the atoms. Most metals' empty p shells aren't projected on, so their neighbours' counts and shares take in part of that weight.", "The d shell of Ce is wide enough to take in part of the neighbours' states, so its weight in the filled states can be too high.", "These states are calculated without spin–orbit coupling, which would split Br 4p, Ce 4f and Rb 4p.", "The remaining notes are on the crystal's structure and ground state.", "In our tests on UO₂, CeO₂ and CeF₃, the gap in r²SCAN+U was about 1 to 3 eV too narrow (against the measured gaps in Chen and Kaltsoyannis, J. Phys. Chem. C 126, 11426, 2022; Lukens et al., Chemical Science, 2023; and Itoh et al., Journal of Luminescence, 2009).", "r²SCAN+U can choose the wrong magnetic order, or give one to a crystal that really has none."], "caution": "The crystal's structure or ground state is in some doubt; see the notes after the results.", "values": {"filled_shells": {"Rb 4p": {"electrons_per_atom": 6.0, "centre_eV": -10.28, "lower_mark_eV": -10.3, "upper_mark_eV": -10.2}, "Ag 4d": {"electrons_per_atom": 9.9, "centre_eV": -2.25, "lower_mark_eV": -3.5, "upper_mark_eV": -0.9}, "Ce 5d": {"electrons_per_atom": 1.6, "centre_eV": null, "lower_mark_eV": null, "upper_mark_eV": -1.6}, "Ce 4f": {"electrons_per_atom": 1.2, "centre_eV": -0.13, "lower_mark_eV": -1.7, "upper_mark_eV": 0.0}, "Br 4p": {"electrons_per_atom": 5.5, "centre_eV": -2.3, "lower_mark_eV": -3.5, "upper_mark_eV": -1.1}}, "shares_within_0.3_eV_of_the_valence_band_top_percent": {"Ce 4f": 100}, "shares_within_0.3_eV_of_the_conduction_band_bottom_percent": {"Ce 4f": 96, "Br 4p": 3, "the rest": 1}, "shares_of_the_highest_filled_state_percent": {"Ce 4f": 100}, "shares_of_the_lowest_empty_state_percent": {"Ce 4f": 98, "Br 4p": 1, "the rest": 2}, "other_spins_edge_below_the_valence_band_top_eV": 0.55, "other_spins_edge_above_the_conduction_band_bottom_eV": 0.87, "top_and_bottom_have_opposite_spins": false}, "structure": {"cell": {"a": 9.41, "b": 12.956, "c": 10.818, "beta": 110.87}, "sites": [["Rb", "4e", 0, 0.3583, 0.25], ["Ag", "4e", 0, 0.6848, 0.25], ["Ce", "4a", 0, 0, 0], ["Br", "4e", 0, 0.0886, 0.25], ["Br", "8f", 0.1216, 0.2009, 0.6063], ["Br", "8f", 0.1877, 0.4337, 0.9489]], "relaxed_in": "r²SCAN+U (U = 1 eV on Ce)", "starting_structure": "a calculated one from the Alexandria database"}, "ground_state": {"method": "r²SCAN+U", "program": "dft", "energy_above_hull_meV_per_atom": 45, "magnetic_order": "ferromagnetic", "kind_of_order_is_decided_in_this_method": false}, "notes_on_the_results": {"notes": ["Part of Ce 5d lies far down, among the s bands, which pull its lower mark down to −13.8 eV, and can pull its centre too, which comes out at −3.86 eV, so neither is given as a value.", "The highest energy at which Rb 4p holds most of the states is −10.24 eV, and the next band begins 6.35 eV above that.", "The remaining notes are on the crystal's structure and ground state.", "The magnetic order is undecided, since the lowest states are too close to rank with confidence.", "The gap depends on the order: in r²SCAN+U and on the same k-points, another state, with opposed spins and no net moment, has a gap that is 0.05 eV wider.", "The electrons with a U may settle in several states, and this is the lowest that a search found in this cell."]}, "run_times": {"this_property": ["r²SCAN+U single point with density of states (16 atoms, 48 k-points, 384-point k-mesh for the density of states, spin-polarised): 80 s on 16 vCPUs (AMD EPYC)."]}}